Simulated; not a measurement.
{"formula": "Rh5SnGe", "space_group": "P4/mmm", "property": "relaxed structure and formation energy", "method": {"name": "r²SCAN", "program": "dft", "known_error": "On alloys and other crystals with few anions or none in our tests, it missed measured formation enthalpies by 0.05 eV per atom and volumes by 1.5% on average. Its competing phases and elements may have used any of our builds. Put on one zero, their energies agreed within 0.13 meV per atom in nine of ten, but about one magnetic run in fifty ended in another state."}, "notes": ["A learned potential took the relaxation's first steps, and DFT finished it. No distortion of lower symmetry was looked for, except any that an order of spins or orbitals brings, so the crystal may be unstable against one.", "The values with spin–orbit coupling rest on a further run, with no atom moved. All the others leave it out.", "The hull is built from a list of measured and predicted phases of these elements, in the same method. Most of those were relaxed by a learned potential and then loosely by DFT, which in a few left the potential's cell as it was.", "In our tests the cohesive energies of 22 transition metals missed by 0.4 eV per atom on average, and a compound carries its elements' errors in proportion.", "The states at the Fermi level are averaged over about 0.1 eV.", "A label such as Rh1 counts that element's sites, in the structure's order.", "The formation energy is relative to fcc Rh, grey Sn and diamond Ge.", "Our list of phases has no other structure of this formula, so none was compared.", "r²SCAN puts grey tin, the reference for Sn, about 0.1 eV per atom too far below white tin, the metal (against the real difference in Mehl et al., arXiv:2010.07168). So a metal's formation energy can be about 0.1 eV too high for each Sn atom, as our fit to measured intermetallics also finds, with a wide scatter. That changes its energy above the hull only where elemental Sn is a competing phase."], "values": {"formation_energy_eV_per_atom": -0.272, "energy_above_hull_meV_per_atom": 94, "cohesive_energy_eV_per_atom": 5.18, "band_gap_eV": 0.0, "states_at_fermi_level_per_eV_per_atom": 0.78, "unenhanced_sommerfeld_coefficient_mJ_per_K2_per_mol_of_atoms": 1.83, "density_g_per_cm3": 10.94, "volume_Å3_per_atom": 15.31, "magnetic_order": "none", "formation_energy_with_spin_orbit_eV_per_atom": -0.269, "band_gap_with_spin_orbit_eV": 0.0, "states_at_fermi_level_with_spin_orbit_per_eV_per_atom": 0.79, "dimensions_of_bonding": 3, "is_polar": false, "nearest_neighbours_Å": {"Rh–Ge": 2.48, "Rh–Rh": 2.73, "Rh–Sn": 2.73}, "neighbours": {"Rh1": "8 Rh at 2.73 Å and 4 Sn at 2.89 Å", "Rh2": "2 Ge at 2.48 Å (111° apart), 7 Rh (2 at 2.73, 1 at 2.81 and 4 at 2.89 Å) and 2 Sn at 2.73 Å", "Sn": "12 Rh (8 at 2.73 and 4 at 2.89 Å) [cuboctahedron]", "Ge": "8 Rh at 2.48 Å [cube]"}, "lowest_mixture_of_other_formulas": [{"formula": "Rh3Sn", "space_group": "I4/mmm", "share_of_atoms": 0.571, "formation_energy_eV_per_atom": -0.289, "structure_is_from": "our own calculations"}, {"formula": "Rh2Ge", "space_group": "Pnma", "share_of_atoms": 0.429, "formation_energy_eV_per_atom": -0.468, "structure_is_from": "the Materials Project"}], "energy_above_that_mixture_meV_per_atom": 94}, "structure": {"cell": {"a": 4.083, "c": 6.428}, "sites": [["Rh", "1a", 0, 0, 0], ["Rh", "4i", 0, 0.5, 0.2816], ["Sn", "1c", 0.5, 0.5, 0], ["Ge", "1b", 0, 0, 0.5]], "relaxed_in": "r²SCAN", "before_relaxation": {"source": "a calculated one from the Open Quantum Materials Database", "space_group": "P4/mmm", "cell": {"a": 4.115, "c": 6.52}, "sites": [["Rh", "1a", 0, 0, 0], ["Rh", "4i", 0, 0.5, 0.2817], ["Sn", "1c", 0.5, 0.5, 0], ["Ge", "1b", 0, 0, 0.5]]}}, "notes_on_the_results": {"notes": ["No lower state came from starting with parallel or opposed spins."]}, "run_times": {"relaxation_and_ground_state": ["The learned potential PET-MAD, first guess at the structure, which DFT may not use (7 atoms): 12 s on 4 vCPUs (AMD EPYC).", "r²SCAN single point, 16 runs: from 7 s (7 atoms, 294 k-points, light settings) to 38 s (14 atoms, 144 k-points, spin-polarised, light settings) on 4 vCPUs, summing to 4.8 min.", "r²SCAN relaxation (7 atoms, 384 k-points, 5 steps): 12 s on 4 vCPUs (Intel Xeon).", "r²SCAN relaxation (7 atoms, 810 k-points, 4 steps): 6 s on 16 vCPUs (AMD EPYC).", "r²SCAN single point with band energies (7 atoms, 392 k-points, bands at 193 k-points): 19 s on 4 vCPUs (Intel Xeon).", "r²SCAN single point with density of states (7 atoms, 245 k-points, 1,960-point k-mesh for the density of states): 14 s on 4 vCPUs (Intel Xeon).", "r²SCAN+SOC single point with density of states (7 atoms, 245 k-points, 1,960-point k-mesh for the density of states): 12 s on 16 vCPUs (AMD EPYC).", "Together these used 28 vCPU-minutes."]}}